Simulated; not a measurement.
{"formula": "TaV5Ru6", "space_group": "Cmmm", "property": "electric field gradients and quadrupole couplings", "method": {"name": "r²SCAN", "program": "dft", "known_error": "In our tests on 74 crystals, none a known magnet or with a U, 83 quadrupole couplings lay typically 10% from the measured ones, but small ones can be far off, and in four salts with nearly degenerate d orbitals Fe's Mössbauer splittings were mostly 1.6 to 3 times too large."}, "notes": ["The gradients are for atoms at rest. Vzz is the tensor's principal value of largest size. A coupling is the size of eQVzz/h, for the isotope's tabulated quadrupole moment Q (Stone, IAEA, INDC(NDS)-0833, 2021). A site's number counts its element's sites in the structure's order.", "Spin–orbit coupling is left out, which can move the gradients at and beside Ta. In our tests it moved some heavy elements' by next to nothing, and Bi's in Bi₂Se₃ by over half.", "The gradients are those of the magnetic state, whose order, uneven filling of the orbitals or slight distortion can give a site a gradient or an asymmetry that the structure's symmetry forbids. Where it makes a site's atoms differ, the largest is given. An NQR line leaves out the hyperfine field of that order, which would split it.", "The remaining notes are on the crystal's structure and ground state.", "r²SCAN can give a metal moments that are too large, or that the real one lacks, and can choose the wrong order."], "caution": "Some of these results are doubtful; see the notes after them.", "structure": {"cell": {"a": 4.275, "b": 12.812, "c": 6.089}, "sites": [["Ta", "2a", 0, 0, 0], ["V", "2d", 0, 0, 0.5], ["V", "4i", 0, 0.3276, 0], ["V", "4j", 0, 0.3326, 0.5], ["Ru", "4l", 0, 0.5, 0.2585], ["Ru", "8n", 0, 0.1664, 0.2589]], "relaxed_in": "r²SCAN", "starting_structure": "a calculated one from the Alexandria database"}, "values": {"sites": {"Ta": {"Vzz_1e21_V_per_m2": null}, "V1": {"Vzz_1e21_V_per_m2": -1.05, "asymmetry": 0.7, "Vzz_axis": "along c", "isotope": "51V", "quadrupole_coupling_size_MHz": 1.32, "highest_NQR_line_MHz": 0.268}, "V2": {"Vzz_1e21_V_per_m2": 0.64, "asymmetry": 0.09, "Vzz_axis": "along c", "isotope": "51V", "quadrupole_coupling_size_MHz": 0.801, "highest_NQR_line_MHz": 0.171}, "V3": {"Vzz_1e21_V_per_m2": -0.38, "asymmetry": 0.97, "Vzz_axis": "along a", "isotope": "51V", "quadrupole_coupling_size_MHz": 0.473, "highest_NQR_line_MHz": 0.091}, "Ru1": {"Vzz_1e21_V_per_m2": -0.89, "asymmetry": 0.67, "isotope": "101Ru", "quadrupole_coupling_size_MHz": 9.84, "highest_NQR_line_MHz": 2.75}, "Ru2": {"Vzz_1e21_V_per_m2": 0.54, "asymmetry": 0.79, "isotope": "101Ru", "quadrupole_coupling_size_MHz": 6.06, "highest_NQR_line_MHz": 1.66}}}, "ground_state": {"method": "r²SCAN", "program": "dft", "energy_above_hull_meV_per_atom": 49, "magnetic_order": "ferromagnetic"}, "notes_on_the_results": {"notes": ["In 10²¹ V/m², Vzz comes out as +0.69 (asymmetry 0.19) at Ta. That isn't given as a value, since it changes much with the k-points.", "At V1, a coarser mesh of k-points changes the gradient by 6%.", "At V2, a coarser mesh of k-points changes the gradient by 6%.", "At V3, a coarser mesh of k-points changes the gradient by 6%.", "By Löwdin's projections, V1's d orbitals hold 3.79 electrons, and dxy + dx²−y² − (dxz + dyz)/2 − dz² is −0.05, with z along the axis of Vzz; V2's d orbitals hold 3.79 electrons, and dxy + dx²−y² − (dxz + dyz)/2 − dz² is +0.03, with z along the axis of Vzz; V3's d orbitals hold 3.79 electrons, and dxy + dx²−y² − (dxz + dyz)/2 − dz² is −0.02, with z along the axis of Vzz. These counts move charge from anions to cations, so they compare only between sites with like neighbours, and to about 0.03 electron. A positive imbalance makes Vzz more positive, but uneven p orbitals, which aren't counted, often outweigh it.", "At Ru1 and Ru2, a coarser mesh of k-points may change the gradient by up to a quarter, or by 0.04 × 10²¹ V/m² where it is small.", "Where the asymmetry is near 1, Vzz's sign and axis say little."]}, "run_times": {"this_property": ["r²SCAN single point with electric field gradients, 2 runs (12 atoms, spin-polarised): 45 s (1,050 k-points) and 59 s (540 k-points) on 16 vCPUs.", "r²SCAN single point (12 atoms, 540 k-points, spin-polarised): 56 s on 16 vCPUs (Intel Xeon).", "Together these used 43 vCPU-minutes."]}}